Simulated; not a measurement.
{"formula": "Ba5RhAu2O", "space_group": "Cmc2_1", "property": "orbital make-up of the electronic states", "method": {"name": "r²SCAN, with Löwdin's projections of the states", "program": "our DFT code", "known_error": "In our tests on 61 crystals, our DFT code and VASP agreed within 0.05 eV on a centre and 1 point on a share nine times in ten, but another choice of orbitals often changes a share by 10 to 60% of itself, and typically moves a centre by 0.1 eV, or by 0.3 for an early metal's d and 0.7 for a metal's p."}, "notes": ["Our DFT code projects the states on free atoms' orbitals, made orthogonal by Löwdin's method, and our own script averages over energy, so counts and shares are approximate.", "A shell's centre is the mean energy of the middle 80% of its filled states, over all its element's atoms, and its marks are the means around their 10% and 90% points. Its count includes its share of the bonds, so a formally empty shell has one too.", "What a shell has below the lowest energy that is counted, as in the 2s bands of N, O and F, is left out, so its count can be short.", "Energies are from the Fermi level, and states are counted down to −12 eV, or −17 for Ba 5p. A shell may have gaps between its marks, so its centre is a mean and needn't be a level. Weight in a distant band can pull a mark far out, and the centre too.", "Densities of states are of both spins, and are converged to about 5%, except beside narrow peaks and in dips. Those at the Fermi level are averaged over about 0.1 eV, so beside a steep edge they take in its tail.", "The rest of the states lies in shells that aren't named, such as most elements' outer s, or in no orbital, as between the atoms. Most metals' empty p shells aren't projected on, so their neighbours' counts and shares take in part of that weight.", "The empty d shell of Ba is projected on for the shares, and not for the counts.", "The d shell of Ba is wide enough to take in part of the neighbours' states, so its weight at the Fermi level can be too high.", "These states are calculated without spin–orbit coupling, which would split Au 5d and Ba 5p."], "values": {"filled_shells": {"Ba 5p": {"electrons_per_atom": 5.9, "centre_eV": -13.89, "lower_mark_eV": -14.2, "upper_mark_eV": -13.4}, "Rh 4d": {"electrons_per_atom": 9.1, "centre_eV": -1.68, "lower_mark_eV": -1.9, "upper_mark_eV": -1.4}, "Au 5d": {"electrons_per_atom": 9.9, "centre_eV": -4.46, "lower_mark_eV": -4.6, "upper_mark_eV": -4.3}, "O 2p": {"electrons_per_atom": 5.2, "centre_eV": -3.54, "lower_mark_eV": -3.9, "upper_mark_eV": -3.2}}, "states_at_the_fermi_level_per_eV_per_atom": 0.55, "mean_states_per_eV_per_atom_in_ranges_from_the_fermi_level": {"−1.5 to 0 eV": 0.46, "−0.3 to 0 eV": 0.62, "0 to 0.3 eV": 0.48, "0 to 1.5 eV": 0.73}, "shares_at_the_fermi_level_percent": {"Ba 5d": 60, "Rh 4d": 3, "O 2p": 1, "Au 5d": 1, "the rest": 35}, "states_at_the_fermi_level_per_eV_per_atom_of_its_element": {"Ba 5d": 0.59, "Rh 4d": 0.16, "Au 5d": 0.024, "O 2p": 0.073}}, "structure": {"cell": {"a": 4.517, "b": 19.558, "c": 13.894}, "sites": [["Ba", "4a", 0, 0.0051, 0], ["Ba", "4a", 0, 0.1546, 0.2457], ["Ba", "4a", 0, 0.1792, 0.6158], ["Ba", "4a", 0, 0.2104, 0.9121], ["Ba", "4a", 0, 0.4612, 0.2359], ["Rh", "4a", 0, 0.2991, 0.2674], ["Au", "4a", 0, 0.3722, 0.5613], ["Au", "4a", 0, 0.3899, 0.9163], ["O", "4a", 0, 0.05, 0.6527]], "relaxed_in": "r²SCAN", "starting_structure": "a calculated one from the Alexandria database"}, "ground_state": {"method": "r²SCAN", "program": "our DFT code", "energy_above_hull_meV_per_atom": 36, "magnetic_order": "none"}, "notes_on_the_results": {"notes": ["Within 1.5 eV of the Fermi level the density of states, per eV and atom and averaged over about 0.1 eV, is highest (1.92) at the lower end of that range. Within 1.5 eV of the Fermi level it is lowest (0.044) at −0.85 eV."]}, "run_times": {"this_property": ["Our DFT code, r²SCAN single point with density of states, 2 runs (18 atoms, 192 k-points, 1,125-point k-mesh for the density of states): 3.5 to 4.6 min each on 16 vCPUs (AMD EPYC).", "Of these, the runs added for the analysis of the shells (methods run: r²SCAN) used 74 vCPU-minutes.", "Of these, the runs added for the analysis of the Fermi level (methods run: r²SCAN) used 56 vCPU-minutes.", "A calculation may also rest on runs that weren't added for it."]}}